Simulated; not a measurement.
{"formula": "PbFe2(AsO4)2(OH)2", "space_group": "C2/m", "property": "electric field gradients and quadrupole couplings", "method": {"name": "r²SCAN+U (U = 2.5 eV on Fe)", "program": "dft", "known_error": "In our tests on 74 crystals, none a known magnet or with a U, 83 quadrupole couplings lay typically 10% from the measured ones, but small ones can be far off, and in four salts with nearly degenerate d orbitals Fe's Mössbauer splittings were mostly 1.6 to 3 times too large."}, "notes": ["The gradients are for atoms at rest. Vzz is the tensor's principal value of largest size. A coupling is the size of eQVzz/h, for the isotope's tabulated quadrupole moment Q (Stone, IAEA, INDC(NDS)-0833, 2021). A site's number counts its element's sites in the structure's order.", "Spin–orbit coupling is left out, which can move the gradients at and beside Pb. In our tests it moved some heavy elements' by next to nothing, and Bi's in Bi₂Se₃ by over half.", "We haven't compared a gradient at Pb with measurement, so the known error doesn't cover it.", "The gradients are those of the magnetic state, whose order, uneven filling of the orbitals or slight distortion can give a site a gradient or an asymmetry that the structure's symmetry forbids. Where it makes a site's atoms differ, the largest is given. An NQR line leaves out the hyperfine field of that order, which would split it.", "Our tests had no ²H. Where water or a CH₃, NH₃ or NH₄ group turns, a measured coupling is an average, and can be far smaller.", "The remaining notes are on the crystal's structure and ground state.", "In our tests on oxides, the gap in r²SCAN with a U missed measured ones by 0.5 eV on average, and was about as often too wide as too narrow.", "r²SCAN+U can choose the wrong magnetic order, or give one to a crystal that really has none."], "caution": "Some of these results are doubtful; see the notes after them.", "structure": {"cell": {"a": 9.109, "b": 6.23, "c": 7.624, "beta": 114.01}, "sites": [["Pb", "2a", 0, 0, 0], ["Fe", "4f", 0.25, 0.25, 0.5], ["H", "4i", 0.2156, 0, 0.7383], ["As", "4i", 0.4194, 0, 0.2155], ["O", "4i", 0.1776, 0, 0.5983], ["O", "4i", 0.283, 0, 0.991], ["O", "4i", 0.3121, 0, 0.3591], ["O", "8j", 0.0353, 0.2761, 0.269]], "relaxed_in": "r²SCAN+U (U = 2.5 eV on Fe)", "starting_structure": "a measured one from the Crystallography Open Database"}, "values": {"sites": {"Pb": {"Vzz_1e21_V_per_m2": -12.3, "asymmetry": 0.3}, "Fe": {"Vzz_1e21_V_per_m2": -8.78, "asymmetry": 0.78}, "H": {"Vzz_1e21_V_per_m2": 3.53, "asymmetry": 0.06, "isotope": "2H", "quadrupole_coupling_size_MHz": 0.244, "highest_NQR_line_MHz": 0.186}, "As": {"Vzz_1e21_V_per_m2": -7.31, "asymmetry": 0.8, "Vzz_axis": "at 13° to its shortest bond (to O)", "isotope": "75As", "quadrupole_coupling_size_MHz": 55.0, "highest_NQR_line_MHz": 30.3}, "O1": {"Vzz_1e21_V_per_m2": 9.29, "asymmetry": 0.9, "isotope": "17O", "quadrupole_coupling_size_MHz": 5.75, "highest_NQR_line_MHz": 1.55}, "O2": {"Vzz_1e21_V_per_m2": 13.6, "asymmetry": 0.23, "isotope": "17O", "quadrupole_coupling_size_MHz": 8.41, "highest_NQR_line_MHz": 2.5}, "O3": {"Vzz_1e21_V_per_m2": 11.2, "asymmetry": 0.51, "isotope": "17O", "quadrupole_coupling_size_MHz": 6.92, "highest_NQR_line_MHz": 1.98}, "O4": {"Vzz_1e21_V_per_m2": 12.8, "asymmetry": 0.47, "isotope": "17O", "quadrupole_coupling_size_MHz": 7.94, "highest_NQR_line_MHz": 2.29}}}, "ground_state": {"method": "r²SCAN+U", "program": "dft", "energy_above_hull_meV_per_atom": 6, "magnetic_order": "antiferromagnetic"}, "notes_on_the_results": {"notes": ["By Löwdin's projections, As's p orbital along the axis of Vzz holds 0.67 electrons, and the two across it 0.67 each on average. These counts move charge from anions to cations, so they compare only between sites with like neighbours, and to about 0.03 electron. In our tests an imbalance of under 0.2 electron followed the gradient poorly.", "Where the asymmetry is near 1, Vzz's sign and axis say little."]}, "run_times": {"this_property": ["r²SCAN+U single point with electric field gradients (34 atoms, 100 k-points, spin-polarised): 29 s on 16 vCPUs (AMD EPYC).", "r²SCAN+U single point (34 atoms, 100 k-points, spin-polarised): 47 s on 16 vCPUs (AMD EPYC).", "Together these used 20 vCPU-minutes."]}}